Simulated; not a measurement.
{"formula": "TaZnGa2", "space_group": "P4/mmm", "property": "Bader charges", "method": {"name": "r²SCAN, with Bader's analysis of the density", "program": "our DFT code", "known_error": "In our tests on over 100 crystals, our DFT code's and VASP's mean charges of an element differed by 0.01 e in the median, and by about 0.3 e at most, in perchlorates, where our DFT code's match a calculation with all the electrons."}, "notes": ["A Bader charge is not an oxidation state: in a salt it's usually smaller, and in an alloy it also counts how the atoms share the space.", "Our own script averages the atoms' charges, and gives any maximum of the density on a bond between two like atoms of a non-metal or metalloid to those atoms.", "Electrons between the atoms, as in an electride, count as an atom's unless the density has a maximum there.", "The values leave out spin–orbit coupling."], "values": {"mean_charges_e": {"Ta": 0.75, "Zn": -0.15, "Ga": -0.3}, "mean_basin_volumes_Å3": {"Ta": 16.1, "Zn": 13.8, "Ga": 15.6}}, "structure": {"cell": {"a": 3.981, "c": 3.859}, "sites": [["Ta", "1a", 0, 0, 0], ["Zn", "1c", 0.5, 0.5, 0], ["Ga", "2e", 0, 0.5, 0.5]], "relaxed_in": "r²SCAN", "starting_structure": "a calculated one from the Alexandria database"}, "ground_state": {"method": "r²SCAN", "program": "our DFT code", "energy_above_hull_meV_per_atom": 116, "magnetic_order": "none"}, "run_times": {"this_property": ["Our DFT code, r²SCAN single point with Bader charges (4 atoms, 3,528 k-points): 28 s on 4 vCPUs (Intel Xeon)."]}}